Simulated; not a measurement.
{"formula": "V4CrCo", "space_group": "P4/mmm", "property": "optical response and colour of a metal", "method": {"name": "r²SCAN", "program": "dft", "known_error": "In our tests on 21 metals, its reflectance near 633 nm missed the measured one by 4 percentage points in the median, but by 19 to 28 in copper, TiN and AuAl₂, and in an earlier test by 38 in VN."}, "notes": ["The spectrum is that of independent particles, without local fields or spin–orbit coupling. The free electrons' damping isn't calculated, but taken as 0.1 eV. The transitions between bands are smeared by 0.1 eV, and their lifetimes, which would smooth peaks and dips, are left out.", "A reflectance is a flat surface's at normal incidence, and the colour is that of its mirror reflection in daylight. They and ε are means over polarisations. The film is free-standing and has that mean ε, and the sunlight is AM1.5G. The sphere is far smaller than the wavelength, and a value for a range is a mean over photon energy. The dip is the lowest clear local minimum from 390 to 750 nm, and its place is only rough.", "These are the figures of the magnetic order that is given, and can change much with that order. The plasma energy and colour can be far off if the moments are false.", "The lowest plasmon is taken as the first energy at which ε₁ rises through zero with an ε₂ under 2, or under 5 if that zero is sharp. The strongest peak of energy loss can lie far higher. Over 8 eV ε₁ often grazes zero, so the plasmon can be many eV wide, and another zero could have counted. Its energy hasn't been tested against measurement.", "The remaining notes are on the crystal's structure and ground state.", "r²SCAN puts the magnetic metals Cr, Fe and Co too low in energy beside many of their compounds, so one that has been made can seem unstable, most of all where that element is among its competing phases.", "r²SCAN can give a metal moments that are too large, or that the real one lacks, and can choose the wrong order."], "values": {"unscreened_plasma_energy_of_free_electrons_eV": 4.58, "least_unscreened_plasma_energy_over_polarisations_eV": 3.59, "polarisation_of_plasmon_and_onset": "across c", "lowest_plasmon_eV": 12.69, "interband_onset_eV": null, "reflectance_percent": {"450 nm": 56, "550 nm": 58, "633 nm": 59, "650 nm": 60}, "permittivity_at_633_nm": {"ε1": 1.8, "ε2": 30}, "dip_in_reflectance": {"wavelength_nm": 490, "reflectance_percent": 56}, "interband_ε2": {"0.5 eV": 74, "0.75 eV": 50, "1 eV": 33, "1.25 eV": 36, "1.5 eV": 37, "2 eV": 29, "3 eV": 26, "5 eV": 9.7}, "colour_CIELAB": {"L*": 81, "a*": 1, "b*": 1, "C*": 2}, "sunlight_absorbed_by_an_opaque_piece_percent": 38, "daylight_through_a_10_nm_film_percent": 15, "width_of_hyperbolic_range_eV": 0.0, "absorption_of_a_small_sphere_in_water_um2_per_um3": {"400 to 700 nm": 9.1, "700 to 1350 nm": 3.8}, "mean_interband_ε2_from_800_to_2500_nm": 43}, "structure": {"cell": {"a": 2.911, "c": 8.888}, "sites": [["V", "2g", 0, 0, 0.3367], ["V", "2h", 0.5, 0.5, 0.1624], ["Cr", "1a", 0, 0, 0], ["Co", "1d", 0.5, 0.5, 0.5]], "relaxed_in": "r²SCAN", "starting_structure": "a calculated one from the Alexandria database"}, "ground_state": {"method": "r²SCAN", "program": "dft", "energy_above_hull_meV_per_atom": 50, "magnetic_order": "ferrimagnetic"}, "notes_on_the_results": {"notes": ["The free electrons' plasma energy is 4.58 eV (5.0 across c and 3.6 along c). The plasmon is given for light polarised across c, where the crystal conducts best. That polarisation's ε₁ first rises through zero at 1.04 eV, but with an ε₂ of 31 that is too damped to count as a plasmon. The lowest zero that is sharp, or has little loss, is the plasmon at 12.69 eV.", "Up to 8 eV, the mean ε₂ of the transitions between bands has a local peak of 4.8 at 7.3 eV. For light polarised across c, the ε₂ of the transitions between bands is already over 1 at 0.3 eV, the lowest energy that is looked at, so no onset is given. A clear window, in which it stays under 1 just above the plasmon, is looked for only where the plasmon lies under 5 eV.", "At 633 nm, by axis, ε is 3.7 + 30i across c and −1.9 + 31i along c. Depending on the polarisation, it reflects 58% across c and 62% along c, a contrast of 3 points by the unrounded values.", "The absorption of a small sphere of it in water has no strong, clear peak between 0.5 and 5 eV, but rises to 36 μm² per μm³ by 5 eV. The sphere's plasmon needs ε₁ near −3.5 and a small ε₂.", "From 2.84 eV to 3.31 eV, ε₁ is negative for one polarisation and positive for another, and that is the widest of several such stretches. But to count as hyperbolic it has to be larger in size than ε₂ in both, and no such range is 0.05 eV wide. Within that stretch it comes nearest at 3.04 eV, where ε is −1.4 + 26i across c and 6.7 + 28i along c."]}, "run_times": {"this_property": ["r²SCAN single point with independent-particle optics (6 atoms, 1,152 k-points, 99 bands, k·p interpolation between the k-points, spin-polarised): 2.4 min on 4 vCPUs (AMD EPYC)."]}}